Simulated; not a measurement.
{"formula": "La3Au3Al", "space_group": "C2/m", "property": "orbital make-up of the electronic states", "method": {"name": "r²SCAN, with Löwdin's projections of the states", "program": "our DFT code", "known_error": "In our tests on 61 crystals, our DFT code and VASP agreed within 0.05 eV on a centre and 1 point on a share nine times in ten, but another choice of orbitals often changes a share by 10 to 60% of itself, and typically moves a centre by 0.1 eV, or by 0.3 for an early metal's d and 0.7 for a metal's p."}, "notes": ["Our DFT code projects the states on free atoms' orbitals, made orthogonal by Löwdin's method, and our own script averages over energy, so counts and shares are approximate.", "A shell's centre is the mean energy of the middle 80% of its filled states, over all its element's atoms, and its marks are the means around their 10% and 90% points. Its count includes its share of the bonds, so a formally empty shell has one too.", "Energies are from the Fermi level, and states are counted down to −12 eV, or −17 for La 5d and Al 3p. A shell may have gaps between its marks, so its centre is a mean and needn't be a level. Weight in a distant band can pull a mark far out, and the centre too.", "Densities of states are of both spins, and are converged to about 5%, except beside narrow peaks and in dips. Those at the Fermi level are averaged over about 0.1 eV, so beside a steep edge they take in its tail.", "The rest of the states lies in shells that aren't named, such as most elements' outer s, or in no orbital, as between the atoms. Most metals' empty p shells aren't projected on, so their neighbours' counts and shares take in part of that weight.", "The d shell of La is wide enough to take in part of the neighbours' states, so its weight in the filled states and at the Fermi level can be too high.", "The f shell of La is empty in the free atom, so its count is mixed in from other states, and its weight in the filled states and at the Fermi level depends much on the projection.", "These states are calculated without spin–orbit coupling, which would split Au 5d."], "values": {"filled_shells": {"La 5d": {"electrons_per_atom": 2.2, "centre_eV": -2.12, "lower_mark_eV": -5.6, "upper_mark_eV": -0.2}, "La 4f": {"electrons_per_atom": 0.2, "centre_eV": -1.96, "lower_mark_eV": -5.3, "upper_mark_eV": -0.1}, "Au 5d": {"electrons_per_atom": 9.5, "centre_eV": -5.08, "lower_mark_eV": -5.8, "upper_mark_eV": -4.3}, "Al 3p": {"electrons_per_atom": 2.3, "centre_eV": -2.6, "lower_mark_eV": -6.0, "upper_mark_eV": -0.3}}, "states_at_the_fermi_level_per_eV_per_atom": 0.83, "mean_states_per_eV_per_atom_in_ranges_from_the_fermi_level": {"−1.5 to 0 eV": 0.62, "−0.3 to 0 eV": 0.83, "0 to 0.3 eV": 0.86, "0 to 1.5 eV": 0.99}, "shares_at_the_fermi_level_percent": {"La 5d": 59, "Al 3p": 13, "La 4f": 6, "Au 5d": 4, "the rest": 17}, "states_at_the_fermi_level_per_eV_per_atom_of_its_element": {"La 5d": 1.15, "La 4f": 0.12, "Au 5d": 0.073, "Al 3p": 0.78}}, "structure": {"cell": {"a": 11.475, "b": 4.341, "c": 15.631, "beta": 110.39}, "sites": [["La", "4i", 0.0198, 0, 0.3851], ["La", "4i", 0.0976, 0, 0.92], ["La", "4i", 0.2411, 0, 0.2328], ["Au", "4i", 0.3601, 0, 0.4545], ["Au", "4i", 0.375, 0, 0.9226], ["Au", "4i", 0.4665, 0, 0.7612], ["Al", "4i", 0.2615, 0, 0.591]], "relaxed_in": "r²SCAN", "starting_structure": "a calculated one from the Alexandria database"}, "ground_state": {"method": "r²SCAN", "program": "our DFT code", "energy_above_hull_meV_per_atom": 49, "magnetic_order": "none"}, "notes_on_the_results": {"notes": ["Within 1.5 eV of the Fermi level the density of states, per eV and atom and averaged over about 0.1 eV, is highest (1.24) at +0.80 eV. Within 1.5 eV of the Fermi level it is lowest (0.30) at −1.35 eV."]}, "run_times": {"this_property": ["Our DFT code, r²SCAN single point with density of states (14 atoms, 9×9×9 k-mesh, 16×16×16 k-mesh for the density of states): 16 min on 16 vCPUs (Intel Xeon)."]}}